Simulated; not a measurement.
{"formula": "Tl4Mg3MnF12", "space_group": "Im-3m", "property": "magnetic ordering temperature, exchange couplings and magnons", "method": {"name": "r²SCAN+U (U = 1.7 eV on Mn) fit to collinear orders' energies, with a classical Monte Carlo", "program": "The DFT code and UppASD 6.0.2", "known_error": "On oxides and fluorides with a U it was mostly too low, and came within a quarter of the measured ordering temperature for 7 of 9 in our first test but only 1 of 11 in a second, where it gave 0.1 to 2 times the measured one, and it was far too high for a ferromagnetic iodide."}, "notes": ["These values belong to the calculated collinear order, which may well not be the real one, and another order would have others.", "The couplings are from the energies of collinear orders, with the relaxed crystal held. 4 runs were made, in cells of up to 40 atoms. The k-meshes have 18 to 27 points.", "The model leaves out anisotropy, which can hold a collinear order against a small gain.", "The Curie–Weiss temperature is much rougher than an ordering temperature, and can have the wrong sign where couplings compete.", "A coupling's neighbours are the number of such pairs that an atom of its first site has, on average.", "With the same couplings, quantum spins S would have mean-field and Curie–Weiss temperatures (S + 1)/S times as large as these classical ones.", "With a U the couplings and magnons may still be too strong. Classical spins order too low, which can hide that in the temperature.", "The values leave out spin–orbit coupling.", "The remaining notes are on the crystal's structure and ground state.", "In our tests on five chlorides and bromides, the gap in r²SCAN with a U was up to 1.5 eV too narrow. We have tested no fluoride, whose gap may be several eV too narrow.", "With spin–orbit coupling a gap in r²SCAN+U is usually too narrow, so it needn't be nearer the real one than the gap without.", "r²SCAN+U can choose the wrong magnetic order, or give one to a crystal that really has none."], "caution": "Some of these results are doubtful; see the notes after them.", "values": {"curie_temperature_K": null, "mean_field_temperature_K": null, "curie_weiss_temperature_K": -0.46, "model_keeps_the_order": false, "magnon_bandwidth_meV": null, "mean_spins_with_what_they_induce_μB": {"Mn": 5.0}, "chief_couplings": [{"pair": "Mn–Mn", "distance_Å": 7.14, "neighbours": 8, "J_meV": -0.01}, {"pair": "Mn–Mn", "distance_Å": 8.24, "neighbours": 6, "J_meV": -0.01}]}, "structure": {"cell": {"a": 8.241}, "sites": [["Tl", "8c", 0.25, 0.25, 0.25], ["Mg", "6b", 0, 0.5, 0.5], ["Mn", "2a", 0, 0, 0], ["F", "12d", 0.25, 0, 0.5], ["F", "12e", 0.2588, 0, 0]], "relaxed_in": "r²SCAN+U (U = 1.7 eV on Mn)", "starting_structure": "a calculated one from the Alexandria database"}, "ground_state": {"method": "r²SCAN+U", "program": "dft", "energy_above_hull_meV_per_atom": 2, "magnetic_order": "ferromagnetic", "kind_of_order_is_decided_in_this_method": false}, "notes_on_the_results": {"notes": ["They are fitted to E = −Σ J e·e over pairs of unit vectors, so a positive J favours parallel spins. There are 2 couplings, out to 8.2 Å, which take in those of longer bonds. They have as many terms as there are energies, so nothing tests the fit. One of the orders lies 0.09 meV per spin below the calculated order.", "All of one atom's couplings add up to: Mn −0.12 meV.", "Cooled in UppASD, the model ends in another collinear order, 0.09 meV per spin below this order. In that state the Mn–Mn pairs at 7.14 Å that are parallel in this order have a mean cosine of −1.00.", "In a classical Monte Carlo (UppASD) the cooled state orders at 0.15 K, against 0.22 K in mean field. Since that state isn't the collinear order that was calculated, neither of its temperatures is given as a value.", "The remaining notes are on the crystal's structure and ground state.", "The magnetic order is undecided, since the lowest states are too close to rank with confidence. The spins lie 7.1 Å or more apart and hardly couple, so they would be paramagnetic at all but the lowest temperatures.", "The gap depends on the order: in r²SCAN+U and on the same k-points, another state, with opposed spins and no net moment, has a gap that is 0.09 eV wider."]}, "run_times": {"this_property": ["r²SCAN+U single point, 2 runs (40 atoms, 18 k-points, spin-polarised): 20 to 35 s each on 16 vCPUs (Intel Xeon).", "r²SCAN+U single point, 2 runs (40 atoms, 3×3×3 k-mesh, spin-polarised): 29 to 33 s each on 4 vCPUs (Intel Xeon).", "UppASD, classical Heisenberg Monte Carlo temperature scan with the model's ground state (1 spin and 7 couplings per cell, supercells of some thousands of spins): 24 s on 16 vCPUs (AMD EPYC).", "Together these used 25 vCPU-minutes."]}}